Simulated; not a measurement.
{"formula": "LiCrMo2O8", "space_group": "P-1", "property": "dielectric response", "method": {"name": "r²SCAN+U (U = 1 eV on Cr and 2.7 eV on Mo) finite displacements for the vibrations and the Born charges, by forces and Berry phases, and HSE06 perturbation theory for the electronic permittivity, at 0 K, in its magnetic order", "program": "dft", "known_error": "In our tests of this method on magnetic insulators in which HSE06 gave a value, most of them with a U, the electronic permittivity was typically 5% from the measured one (12 crystals, whose mean errors reached 10%), and the static one typically 7% (15, many measured at room temperature, whose mean errors reached 21%)."}, "notes": ["Perturbation theory here doesn't take r²SCAN with spin, so the electronic permittivity is HSE06's, on the same structure.", "The indices and the reflectance, at normal incidence, hold well below the gap and above the vibrations, and the polarisability is by Clausius and Mossotti's relation. A single permittivity is a mean over directions, and the single index and the reflectance follow from the mean electronic permittivity. The principal indices are listed lowest first, and the birefringence is their spread.", "Tensors have x along a and y in the plane of a and b, and a Born tensor is that of the atom at its site's listed position, with a row for each direction of the field. An element's sites are numbered in the structure's order.", "The listed frequencies are harmonic, at Γ and transverse, with each degenerate set given once. Stability away from Γ wasn't calculated.", "The remaining notes are on the crystal's structure and ground state.", "In our tests on oxides, the gap in r²SCAN with a U missed measured ones by 0.5 eV on average, and was about as often too wide as too narrow.", "r²SCAN+U can choose the wrong magnetic order, or give one to a crystal that really has none."], "structure": {"cell": {"a": 6.704, "b": 7.147, "c": 7.251, "alpha": 91.08, "beta": 110.11, "gamma": 105.51}, "sites": [["Li", "2i", 0.2268, 0.0495, 0.2443], ["Cr", "2i", 0.4088, 0.6006, 0.8231], ["Mo", "2i", 0.176, 0.5313, 0.2815], ["Mo", "2i", 0.3315, 0.0747, 0.7834], ["O", "2i", 0.0936, 0.9821, 0.8327], ["O", "2i", 0.1167, 0.5529, 0.8502], ["O", "2i", 0.2402, 0.5346, 0.5389], ["O", "2i", 0.2493, 0.0755, 0.5329], ["O", "2i", 0.282, 0.7714, 0.2427], ["O", "2i", 0.3087, 0.3657, 0.2194], ["O", "2i", 0.4234, 0.3393, 0.8887], ["O", "2i", 0.4802, 0.8863, 0.8405]], "relaxed_in": "r²SCAN+U (U = 1 eV on Cr and 2.7 eV on Mo)", "starting_structure": "a calculated one from the Materials Project"}, "values": {"static_permittivity": 9.02, "electronic_permittivity": 3.77, "ionic_permittivity": 5.26, "refractive_index": 1.94, "principal_refractive_indices": [1.915, 1.931, 1.977], "birefringence": 0.062, "reflectance_below_the_gap": 0.102, "electronic_polarisability_Å3_per_formula_unit": 17.9, "static_permittivity_tensor": [[8.69, -0.35, -0.73], [-0.35, 9.66, -0.53], [-0.73, -0.53, 8.73]], "electronic_permittivity_tensor": [[3.78, -0.11, 0.04], [-0.11, 3.82, 0], [0.04, 0, 3.71]], "born_charges_e": [{"site": "Li", "mean": 1.4, "tensor": [[1.45, -0.05, -0.1], [-0.06, 1.43, -0.04], [-0.15, 0.01, 1.31]]}, {"site": "Cr", "mean": 4.04, "tensor": [[4.26, -0.37, -0.21], [-0.36, 3.98, 0.16], [0.38, 0, 3.87]]}, {"site": "Mo1", "mean": 4.52, "tensor": [[4.84, -0.03, 0.42], [0.1, 3.84, -0.01], [-0.11, -0.41, 4.89]]}, {"site": "Mo2", "mean": 4.8, "tensor": [[4.14, -0.25, -0.05], [-0.17, 6.0, -0.45], [-0.29, 0.29, 4.25]]}, {"site": "O1", "mean": -1.41, "tensor": [[-2.28, -0.64, 0.33], [-0.76, -1.1, 0.25], [0.09, -0.01, -0.83]]}, {"site": "O2", "mean": -2.03, "tensor": [[-3.74, -0.91, -1.09], [-0.65, -0.76, -0.2], [-0.89, -0.22, -1.6]]}, {"site": "O3", "mean": -1.77, "tensor": [[-0.77, -0.01, 0.26], [-0.01, -0.6, 0.13], [0.17, 0.22, -3.93]]}, {"site": "O4", "mean": -1.35, "tensor": [[-0.64, -0.01, -0.02], [-0.12, -0.82, 0.32], [0.22, 0.27, -2.58]]}, {"site": "O5", "mean": -1.54, "tensor": [[-1.07, -0.77, 0.15], [-0.67, -2.74, 0.31], [0.39, 0.57, -0.8]]}, {"site": "O6", "mean": -1.98, "tensor": [[-3.5, 1.26, 0.65], [0.96, -1.52, -0.2], [0.51, -0.18, -0.93]]}, {"site": "O7", "mean": -2.41, "tensor": [[-0.97, 0.56, -0.04], [0.28, -3.99, -0.85], [-0.13, -0.66, -2.27]]}, {"site": "O8", "mean": -2.27, "tensor": [[-1.72, 1.22, -0.31], [1.45, -3.7, 0.59], [-0.18, 0.11, -1.38]]}], "infrared_active_frequencies_cm-1": [76, 115, 127, 135, 165, 198, 205, 222, 233, 241, 249, 259, 278, 288, 321, 322, 341, 352, 362, 366, 392, 395, 416, 454, 531, 650, 770, 802, 864, 889, 937, 949, 973], "permittivity_that_each_adds": [0.16, 0.04, 0.22, 0.11, 0.05, 0.18, 0.06, 0.04, 0.31, 0.47, 0.34, 0.19, 0.1, 0.15, 0.01, 0.13, 0.0, 0.11, 0.24, 0.05, 0.03, 0.32, 0.06, 0.19, 0.27, 0.72, 0.25, 0.09, 0.16, 0.12, 0.02, 0.06, 0.03], "other_optical_frequencies_cm-1": [77, 84, 105, 127, 136, 142, 166, 173, 175, 195, 209, 242, 250, 254, 278, 282, 310, 330, 345, 361, 367, 381, 386, 403, 419, 431, 449, 496, 714, 781, 794, 835, 892, 932, 948, 993], "highest_polar_longitudinal_frequency_cm-1": 1019}, "ground_state": {"method": "r²SCAN+U", "program": "dft", "energy_above_hull_meV_per_atom": 0, "magnetic_order": "antiferromagnetic"}, "notes_on_the_results": {"notes": ["Of the 5.26 that the ions add to the mean permittivity, 0.72 comes from the vibration at 650 cm⁻¹ (kinetic energy 81% O and 18% Mo) and 0.47 from that at 241 cm⁻¹ (45% Li and 41% O). The lowest vibration that adds 0.1 or more is at 76 cm⁻¹ (54% Mo and 41% O), and adds 0.16. The polar vibrations' mean frequency, weighted by what each adds and taken over inverse squares, is 235 cm⁻¹.", "The lowest optical vibration's kinetic energy is 54% Mo and 41% O, and the highest one's 91% O.", "The structure's symmetry forbids piezoelectricity.", "For comparison, the crystal was relaxed again and calculated wholly in PBEsol, with a U of 2.8 eV on Cr and 4.38 eV on Mo. Its volume there is 1.9% smaller. Its gap on the k-mesh is then 2.30 eV. That gives a mean electronic permittivity of 4.48 and a static one of 10.6, with the lowest vibration at 79 cm⁻¹. That relaxation, and any run in PBEsol with phonons or Berry phases, count in this record's times, but not in its values."]}, "run_times": {"this_property": ["r²SCAN+U finite-difference Γ-point phonons with their ground state (48 atoms, 32 k-points, spin-polarised): 64 min on 16 vCPUs (Intel Xeon).", "r²SCAN+U single point with Berry-phase polarisation, 73 runs (48 atoms, 48 k-points, spin-polarised): 31 s to 3.9 min each on 16 vCPUs, summing to 99 min.", "HSE06 single point (48 atoms, 12 k-points, spin-polarised): 1.7 min on 16 vCPUs (AMD EPYC).", "HSE06 DFPT permittivity and Born charges with their ground state (48 atoms, 12 k-points, further k-points of its own for the field's response, spin-polarised): 16 min on 32 vCPUs (AMD EPYC).", "PBEsol+U single point, 2 runs (48 atoms, spin-polarised): 12 s (18 k-points) and 44 s (75 k-points) on 16 vCPUs (AMD EPYC).", "PBEsol+U relaxation (48 atoms, 18 k-points, spin-polarised, 9 steps): 51 s on 16 vCPUs (AMD EPYC).", "PBEsol+U single point with band energies, 3 runs (48 atoms, 75 k-points, spin-polarised): from 72 s (bands at 15 k-points) to 1.7 min (bands at 77 k-points) on 16 vCPUs (AMD EPYC), summing to 4.2 min.", "PBEsol+U DFPT Γ-point phonons, permittivity and Born charges with their ground state (48 atoms, 32 k-points, further k-points of its own for the field's response, spin-polarised): 26 min on 16 vCPUs (AMD EPYC).", "Together these used 61 vCPU-hours."]}}